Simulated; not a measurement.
{"formula": "BaAl4O7", "space_group": "Pnma", "property": "point defect", "of": {"defect": "Si on Al's site", "site": ["Al", "8d", 0.0922, 0.6319, 0.2937]}, "method": {"name": "r²SCAN supercell at one k-point, searched from several starting structures in PBEsol, relaxed in VASP, given its energies by single points in our DFT code, corrected for its size, and set against HSE06's band edges", "program": "VASP 6.6.1 for the supercells' structures, with our DFT code for their energies, our DFT code for the band edges and the permittivity, and pydefect 0.10.1 for the correction", "known_error": "Twenty donors' levels were 0.15 eV from measured ones on average, but the seven deeper than 0.1 eV were 0.4 off and the worst 1.4; formation energies were 0.5 eV off for Schottky and Frenkel pairs, nearly all in halides, and a like calculation of neutral oxygen vacancies was 0.8 eV off. All those tests but the oxygen vacancies' had VASP's energies for the supercells, and not our DFT code's. The cells weren't relaxed again in our DFT code, which would usually change the energies only slightly."}, "notes": ["The remaining notes are on the crystal's structure and ground state.", "The gap in r²SCAN is typically 20 to 30% too narrow, by our tests."], "caution": "Some of these results are doubtful; see the notes after them.", "values": {"host_band_gap_eV": 6.03, "stable_charges": [1, -1], "further_charges_may_be_stable": true, "transition_levels": [{"charges": "+1/-1", "above_valence_band_eV": 5.94, "below_conduction_band_eV": 0.09}], "formation_energy_with_fermi_level_at_valence_band_top_eV": {"+1": -4.42, "-1": 7.45}, "formation_energy_with_fermi_level_in_mid_gap_eV": -1.41, "growth_for_these_energies": {"favours_the_defect": "most", "chemical_potentials_from_elements_at_0_K_eV": {"Si": 0.0, "Al": -1.07}, "in_equilibrium_with": ["the phases into which the crystal would decompose, in its place", "elemental Si", "solid Ba₂Al₆O₁₁ (structure by analogy)", "solid Ba₇Al₆₄O₁₀₃ from the Materials Project", "solid BaAl₂Si₂O₈ from the Materials Project"]}}, "structure": {"cell": {"a": 10.264, "b": 12.891, "c": 4.898}, "sites": [["Ba", "4c", 0.1664, 0.25, 0.2266], ["Al", "8d", 0.0922, 0.6319, 0.2937], ["Al", "8d", 0.1569, 0.0016, 0.7997], ["O", "4c", 0.3384, 0.25, 0.7082], ["O", "8d", 0.0693, 0.1162, 0.8024], ["O", "8d", 0.1097, 0.6134, 0.6454], ["O", "8d", 0.1899, 0.5312, 0.1453]], "relaxed_in": "r²SCAN", "starting_structure": "a calculated one from the Materials Project"}, "ground_state": {"method": "r²SCAN", "program": "our DFT code", "energy_above_hull_meV_per_atom": 40, "magnetic_order": "none"}, "notes_on_the_results": {"notes": ["Charges from +1 to −1 were calculated, in a supercell of 96 atoms whose images lie 9.8 Å apart. There, at one mean-value k-point, away from Γ, VASP relaxed 13 defect structures with PBEsol, and then, with r²SCAN, the best at each charge that the defect held. A relaxation stops, often at its first step in the second functional, once it is predicted to gain under 4 meV more in the first or 8 meV in the second, and that gain is counted. One that runs out of steps may have up to 50 meV left. The size correction (after Kumagai and Oba) uses a static permittivity of 8.6 to 16.8 by axis. Of two sites it is on the one that is lowest at a charge of +1, by 0.42 eV in PBEsol. Its other charges were started only there, and on another site its levels may differ.", "Aligned by the mean electrostatic potential, HSE06's valence-band top lies 0.82 eV below r²SCAN's, and its conduction-band bottom 0.17 eV above r²SCAN's, whose gap is 5.05 eV with the supercell's settings. Unless it is said below, a deep level stays put while those edges move, so its depth changes by that edge's shift.", "The formation energies and levels are from single points in our DFT code with r²SCAN, at the same k-point, on the structures that VASP relaxed: the perfect cell's and the defect's at charges of +1 and −1. The elements' energies are our DFT code's too, as the chemical potentials are. The structures, the spins and the orbitals that decide which states count are VASP's. So are r²SCAN's own gap and band edges above.", "The level (+1/−1) takes more than one electron at once, but there the charge 0 lies 0.06 eV higher by a hydrogen-like estimate, so near that a negative U isn't shown.", "At a charge of +1, it has 4 O at 1.60 to 1.67 Å, where Al had 4 O at 1.73 to 1.79 Å. At a charge of −1, it has 4 O at 1.69 to 1.83 Å, where Al had 4 O at 1.73 to 1.79 Å, and lies 0.3 Å off the site, and 3 O atoms have moved 0.9 to 1.1 Å off their sites.", "These energies put the crystal 40 meV per atom above its competing phases of other formulas, so it is taken as level with them, which narrows the chemical potentials' range or fixes them.", "O₂ is taken as no richer than at 1000 K and 1 bar, and all else is at 0 K. With the Fermi level less than 4.42 eV above the valence-band top its energy is below zero, so it would form until it had pushed the Fermi level back.", "The level (+1/−1) lies so near the conduction-band bottom that the charge −1 may not be stable. Only the nearest neighbours are listed, so longer bonds may be left out. HSE06 often makes so wide a gap too narrow, by a few tenths of an eV or, in the widest, by over 2 eV, so levels may lie further from one edge or both than is given, and one just inside the true gap may be missed. The edges' error also passes into the formation energies of charged states, and of those with a shallow or localised carrier.", "The remaining notes are on the crystal's structure and ground state.", "The crystal's relaxation began in space group Pmc2_1 with 48 atoms in the primitive cell, and ended within 0.03 Å of the higher symmetry of space group Pnma.", "Another structure of this formula, one built by analogy with a form of SrAl₄O₇, in space group C2/c, lies 24 meV per atom below the crystal."]}, "run_times": {"this_property": ["Our DFT code, r²SCAN single point, 4 runs: from 15 s (96 atoms, 1 k-point) to 69 s (96 atoms, 1 k-point, charged cell) on 4 vCPUs (Intel Xeon), summing to 2.5 min.", "Our DFT code, r²SCAN single point (48 atoms, 72 k-points): 41 s on 16 vCPUs (Intel Xeon).", "Our DFT code, HSE06 single point with band energies (48 atoms, 8 k-points, bands at 1 k-point): 91 s on 32 vCPUs (AMD EPYC).", "Our DFT code, r²SCAN single point with band energies (48 atoms, 32 k-points, bands at 4 k-points): 15 s on 16 vCPUs (AMD EPYC).", "Our DFT code, r²SCAN DFPT Γ-point phonons, permittivity and Born charges with their ground state (48 atoms, 16 k-points, further k-points of its own for the field's response): 4.8 min on 16 vCPUs (Intel Xeon).", "pydefect, finite-size charge corrections, 12 runs: 2 to 3 s each on 4 vCPUs (Intel Xeon), summing to 25 s.", "Its runs, timed or not, include those on the perfect crystal, and any on an element, but not those behind its hull of competing phases."]}}